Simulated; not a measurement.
{"formula": "Li3ZnNb4O12", "space_group": "P1", "property": "Bader charges", "method": {"name": "r²SCAN, with Bader's analysis of the density", "program": "our DFT code", "known_error": "In our tests on over 100 crystals, our DFT code's and VASP's mean charges of an element differed by 0.01 e in the median, and by about 0.3 e at most, in perchlorates, where our DFT code's match a calculation with all the electrons."}, "notes": ["A Bader charge is not an oxidation state: in a salt it's usually smaller, and in an alloy it also counts how the atoms share the space.", "Our own script averages the atoms' charges, and gives any maximum of the density on a bond between two like atoms of a non-metal or metalloid to those atoms.", "Electrons between the atoms, as in an electride, count as an atom's unless the density has a maximum there."], "caution": "The crystal's structure or ground state is in some doubt; see the notes after the results.", "structure": {"cell": {"a": 5.172, "b": 5.523, "c": 7.558, "alpha": 95.14, "beta": 90.13, "gamma": 90.15}, "sites": [["Li", "1a", 0, 0, 0], ["Li", "1a", 0.0005, 0.0074, 0.5002], ["Li", "1a", 0.4985, 0.4915, 0.0044], ["Zn", "1a", 0.4958, 0.5041, 0.496], ["Nb", "1a", 0.0034, 0.5574, 0.2104], ["Nb", "1a", 0.4974, 0.0747, 0.7185], ["Nb", "1a", 0.5076, 0.0538, 0.2151], ["Nb", "1a", 0.9973, 0.5761, 0.7219], ["O", "1a", 0.1265, 0.5857, 0.4597], ["O", "1a", 0.1787, 0.8962, 0.7653], ["O", "1a", 0.1919, 0.2748, 0.1405], ["O", "1a", 0.3042, 0.7722, 0.1459], ["O", "1a", 0.3115, 0.3958, 0.7669], ["O", "1a", 0.3751, 0.096, 0.4591], ["O", "1a", 0.6212, 0.0906, 0.9617], ["O", "1a", 0.6742, 0.4051, 0.2697], ["O", "1a", 0.6856, 0.7691, 0.6369], ["O", "1a", 0.7985, 0.2771, 0.6438], ["O", "1a", 0.8198, 0.9009, 0.2676], ["O", "1a", 0.8711, 0.5933, 0.9623]], "relaxed_in": "r²SCAN", "starting_structure": "a calculated one from the Materials Project"}, "values": {"mean_charges_e": {"Li": 0.91, "Zn": 1.36, "Nb": 2.8, "O": -1.28}, "mean_basin_volumes_Å3": {"Li": 3.2, "Zn": 9.2, "Nb": 9.2, "O": 13.3}}, "ground_state": {"method": "r²SCAN", "program": "our DFT code", "energy_above_hull_meV_per_atom": 42, "magnetic_order": "none"}, "notes_on_the_results": {"notes": ["The remaining notes are on the crystal's structure and ground state.", "The ground state's Fermi level lies about 0.4 eV above a gap of about 3.3 eV, with 1 electron between them for every 20 atoms. A functional without exact exchange, or a high symmetry, can spread out a carrier that the real crystal traps."]}, "run_times": {"this_property": ["Our DFT code, r²SCAN single point with Bader charges (20 atoms, 420 k-points): 65 s on 16 vCPUs (Intel Xeon)."]}}